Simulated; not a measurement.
{"material": "amorphous SiO₂/largely crystalline HfO₂ with an oxide layer of 50% Dy and 50% W", "family": "dipole layers between amorphous silica and largely crystalline hafnia", "design": {"dopant": "Dy", "codopant": "W", "share": 50}, "added_cations_1e14_per_cm2": {"Dy": 3.63, "W": 3.63}, "method": "Learned potentials made this structure. NEP89 quenched the two films, and PET-MAD relaxed them, and then, with every mass set to 25 u, melted the middle of the stack at 5000 K, held it at 3200 K for 4.5 ps, cooled it to 1400 K in 9 ps and then to 100 K, and relaxed it. r²SCAN in our DFT code at 500 eV (PAW, Γ point, dipole correction) then relaxed it for up to 12 steps, towards 0.12 eV/Å. Atoms tagged 0 stayed where the potentials put them, and those tagged 2 moved as one body. The undoped stacks' and crystalline oxides' values were calculated beforehand in our DFT code, with the same PAW files. A threshold shift is the vacuum step of a blank, which is the same stack with a layer of HfO₂, less this stack's. The learned potential is poor for open 4f shells, so it melted Y in place of Dy, and only the DFT relaxation tells the two apart. There Dy is trivalent, with its 4f electrons held in the core, so their levels are left out of the gap.", "check_against_measurements": "This method missed its check: for six elements, differences between mean shifts were 0.32 V off, where 0.25 was allowed and predicting no change gives 0.44. That supports a large change's direction, and not its size. The other quantities are unchecked. Measured with Dy alone, in other stacks: about −0.25 V from a 1 nm cap, of which an unknown share reached the interface (Van Elshocht et al., Journal of Vacuum Science and Technology B 27, 209, 2009). No measured shift was compared for W.", "limits": "There is no silicon channel, gate metal or fixed charge, and the layer was put at the interface by hand. The potentials have no explicit long-range electrostatics. PET-MAD's energies favour large dipoles more than r²SCAN's do, so it probably exaggerates differences between layers. The slab's free faces can set its gap. The melt's height is fixed by an assumed volume for each oxide, which the added thickness mostly repeats.", "note": "This is one small glass. Its step scatters from glass to glass by 0.6 to 1.2 V, depending on the layer, so only the mean of many is a prediction. A state's shares are as our DFT code divides it among the atoms, and another division would give other shares.", "caution": "Some of these results are doubtful; see the notes after them.", "zero_of_the_shifts": "The blank only adds HfO₂ to HfO₂, which should shift nothing, yet its vacuum step lies 0.26 ± 0.05 V from that of the stack with no layer, for an unknown cause. So the zero of these shifts is unsure by about that much, and those from the blank were mostly more negative than the measured ones.", "threshold_shift_of_all_cells_V": {"mean": -0.297, "standard_error": 0.073, "cells": 128, "mean_from_the_stack_with_no_layer": -0.032}, "r2SCAN": {"vacuum_step_hafnia_less_silica_eV": -1.276, "slab_gap_eV": 3.159, "highest_filled_state_shares": {"Si": 0.03, "O": 0.95, "Hf": 0.0, "Dy": 0.02, "W": 0.0}, "lowest_empty_state_shares": {"Si": 0.0, "O": 0.39, "Hf": 0.05, "Dy": 0.01, "W": 0.55}, "threshold_shift_V": -0.636, "largest_force_left_eV_per_angstrom": 0.805, "dopants": {"Dy": {"effective_coordination_number": 5.03, "oxygen_bond_angstrom": 2.23, "share_of_its_oxygens_on_Si": 0.45, "share_of_its_oxygens_on_Hf": 0.3}, "W": {"effective_coordination_number": 4.28, "oxygen_bond_angstrom": 1.837, "share_of_its_oxygens_on_Si": 0.0, "share_of_its_oxygens_on_Hf": 0.53}}, "Si_O_Si_bridges": 44, "oxygens_on_one_Si": 8, "O_O_bonds": 0}, "structure_from_the_learned_potentials": {"cell_angstrom": [10.5, 10.5, 30.0], "elements": "Si Si O O O O Si Si O Si Si Si O O Si O O O O O Si Si Si O Si Si O O Si Si O Si O O O O O Si Si O O O O O O O O O O O Si O Si O O O Si O O O Si O O O O O O O O Si Si O O O O O O O O Hf Hf O Hf Hf O O Hf O O Hf Hf O O O Hf O O O O O O O Hf O O Hf Hf Hf Hf O O Hf Hf O O O Hf Hf O O O O O O Hf O O Hf Hf O O O O Hf O O Hf O O O Hf O Hf O Dy O W O O O W O Dy O O O O O O O W Dy Dy O O O O W O O", "tags": "01010001011101111101010101100000111011110001101110110101101000011001101012222211222222211221121212121111111222211221222111212212121221111122111111111111111111111111111111", "positions_angstrom": [[0.085, 1.847, 6.266], [1.489, 6.315, 9.615], [5.733, 1.923, 8.928], [0.067, 2.341, 12.251], [9.48, 2.924, 5.635], [9.494, 8.159, 6.206], [8.336, 3.964, 6.262], [0.433, 9.57, 9.754], [6.788, 7.422, 5.976], [2.591, 3.752, 10.535], [6.86, 1.512, 9.965], [1.065, 1.392, 11.404], [6.843, 3.628, 5.687], [4.272, 5.827, 13.409], [2.941, 8.185, 10.937], [2.698, 4.218, 12.046], [7.592, 8.816, 12.423], [5.948, 7.969, 15.241], [8.656, 5.58, 6.157], [1.563, 2.46, 17.052], [0.212, 9.227, 6.557], [9.802, 3.642, 11.698], [4.4, 2.756, 8.534], [8.446, 3.622, 12.608], [8.275, 7.118, 6.638], [9.086, 7.287, 9.565], [10.424, 6.431, 9.22], [4.267, 8.167, 5.195], [3.259, 9.254, 5.945], [3.869, 7.798, 8.313], [1.657, 8.867, 5.834], [5.261, 3.991, 5.948], [6.656, 2.629, 11.12], [8.23, 6.748, 10.822], [2.731, 3.898, 14.622], [4.216, 2.88, 5.323], [1.904, 9.301, 10.382], [6.837, 10.264, 12.292], [8.341, 7.362, 12.337], [4.03, 3.475, 9.902], [1.594, 2.156, 5.717], [10.28, 0.24, 6.07], [2.362, 7.375, 8.741], [4.3, 8.039, 9.918], [0.135, 0.516, 10.386], [8.092, 7.309, 8.258], [8.311, 1.536, 9.248], [1.856, 2.342, 10.371], [3.57, 7.617, 16.519], [3.715, 9.208, 7.515], [7.146, 2.582, 12.653], [9.633, 8.694, 10.176], [5.203, 6.975, 5.874], [6.29, 3.255, 13.778], [8.313, 3.641, 7.842], [0.545, 7.434, 18.746], [0.094, 5.951, 13.414], [0.012, 2.103, 7.868], [1.876, 4.772, 9.488], [4.516, 6.73, 7.314], [3.172, 1.799, 5.994], [5.078, 5.465, 5.248], [3.427, 1.845, 7.605], [10.496, 5.041, 12.031], [9.682, 3.566, 10.081], [3.462, 0.288, 5.438], [4.916, 3.97, 7.56], [5.09, 9.448, 17.414], [6.636, 0.063, 10.692], [9.313, 2.744, 8.736], [2.896, 5.029, 13.447], [0.502, 9.185, 8.176], [2.975, 2.532, 21.089], [4.351, 4.293, 22.993], [1.874, 2.538, 24.75], [4.683, 6.042, 24.804], [9.933, 2.535, 24.805], [1.874, 6.04, 24.751], [5.777, 7.272, 18.738], [9.614, 5.962, 19.506], [3.24, 9.539, 23.277], [7.123, 9.541, 24.749], [5.828, 7.788, 24.379], [0.576, 4.285, 24.38], [4.35, 0.79, 22.993], [1.823, 7.79, 22.792], [0.576, 7.786, 24.379], [2.137, 9.462, 17.982], [5.35, 0.854, 19.204], [0.579, 0.786, 24.38], [8.491, 9.538, 23.277], [0.947, 8.051, 15.858], [4.431, 2.98, 17.392], [9.603, 0.787, 22.992], [2.775, 4.0, 16.553], [7.073, 7.786, 22.792], [6.861, 5.977, 16.786], [1.874, 9.538, 24.75], [8.305, 5.957, 21.156], [7.125, 6.041, 24.752], [8.257, 2.578, 21.164], [2.952, 9.632, 21.03], [6.97, 4.296, 20.724], [8.468, 7.629, 19.279], [5.758, 2.643, 20.836], [1.592, 7.848, 20.627], [1.63, 4.27, 20.691], [3.239, 6.042, 23.278], [5.826, 0.789, 24.38], [4.682, 9.539, 24.804], [7.121, 2.538, 24.749], [4.278, 2.555, 19.44], [6.999, 7.786, 20.646], [9.934, 6.036, 24.802], [1.823, 4.289, 22.794], [0.317, 1.024, 18.971], [8.49, 2.536, 23.278], [8.49, 6.037, 23.277], [4.68, 2.542, 24.805], [8.203, 0.959, 19.153], [3.108, 4.386, 19.221], [8.113, 9.552, 21.109], [9.601, 4.285, 22.993], [0.281, 4.233, 19.155], [3.24, 2.541, 23.277], [7.073, 0.788, 22.793], [0.491, 6.084, 20.949], [5.825, 4.29, 24.381], [9.526, 2.573, 19.557], [7.07, 4.29, 22.794], [0.433, 9.495, 20.591], [1.823, 0.791, 22.792], [9.601, 7.788, 22.99], [4.302, 6.044, 19.665], [0.439, 2.518, 21.024], [1.668, 6.091, 13.713], [6.846, 0.706, 20.616], [5.662, 9.317, 20.495], [4.352, 7.791, 22.991], [9.933, 9.536, 24.804], [1.527, 0.767, 20.663], [2.977, 6.018, 21.194], [4.086, 9.727, 19.191], [3.177, 7.676, 19.254], [3.366, 10.334, 13.698], [9.84, 7.354, 12.942], [5.901, 4.414, 17.115], [9.755, 5.267, 14.586], [10.462, 0.01, 16.71], [7.636, 1.032, 12.918], [1.936, 7.525, 17.147], [5.668, 4.458, 19.002], [7.704, 4.774, 14.545], [5.756, 6.041, 21.014], [1.824, 5.665, 17.075], [2.04, 0.679, 12.431], [7.729, 8.869, 17.177], [2.017, 6.833, 11.066], [8.306, 4.282, 19.163], [2.563, 0.36, 15.707], [6.189, 8.081, 17.003], [9.446, 9.6, 18.776], [5.382, 7.562, 13.209], [3.466, 8.527, 12.413], [4.555, 5.11, 16.168], [5.463, 10.032, 13.113], [7.315, 6.436, 13.185], [1.538, 0.612, 17.157], [2.866, 1.001, 19.002], [7.068, 3.378, 16.34]]}, "structure_after_r2SCAN": {"cell_angstrom": [10.5, 10.5, 30.0], "elements": "Si Si O O O O Si Si O Si Si Si O O Si O O O O O Si Si Si O Si Si O O Si Si O Si O O O O O Si Si O O O O O O O O O O O Si O Si O O O Si O O O Si O O O O O O O O Si Si O O O O O O O O Hf Hf O Hf Hf O O Hf O O Hf Hf O O O Hf O O O O O O O Hf O O Hf Hf Hf Hf O O Hf Hf O O O Hf Hf O O O O O O Hf O O Hf Hf O O O O Hf O O Hf O O O Hf O Hf O Dy O W O O O W O Dy O O O O O O O W Dy Dy O O O O W O O", "tags": "01010001011101111101010101100000111011110001101110110101101000011001101012222211222222211221121212121111111222211221222111212212121221111122111111111111111111111111111111", "positions_angstrom": [[0.085, 1.847, 6.266], [1.513, 6.339, 9.662], [5.733, 1.923, 8.928], [-0.08, 2.267, 12.272], [9.48, 2.924, 5.635], [9.494, 8.159, 6.206], [8.336, 3.964, 6.262], [0.463, 9.569, 9.754], [6.788, 7.422, 5.976], [2.632, 3.795, 10.633], [6.85, 1.467, 9.954], [1.001, 1.38, 11.471], [6.843, 3.628, 5.687], [4.227, 6.058, 13.586], [2.997, 8.225, 10.96], [2.856, 4.332, 12.111], [7.578, 8.747, 12.414], [6.349, 8.044, 15.457], [8.656, 5.58, 6.157], [2.471, 2.484, 17.211], [0.212, 9.227, 6.557], [9.761, 3.612, 11.692], [4.4, 2.756, 8.534], [8.351, 3.629, 12.518], [8.275, 7.118, 6.638], [9.103, 7.283, 9.559], [10.448, 6.43, 9.245], [4.267, 8.167, 5.195], [3.259, 9.254, 5.945], [3.869, 7.798, 8.313], [1.657, 8.867, 5.834], [5.261, 3.991, 5.948], [6.571, 2.504, 11.167], [8.24, 6.705, 10.796], [2.996, 3.985, 14.69], [4.216, 2.88, 5.323], [1.936, 9.317, 10.388], [6.896, 10.218, 12.231], [8.307, 7.282, 12.315], [4.013, 3.441, 9.912], [1.594, 2.156, 5.717], [10.28, 0.24, 6.07], [2.362, 7.375, 8.741], [4.318, 8.06, 9.902], [0.172, 0.533, 10.348], [8.092, 7.309, 8.258], [8.308, 1.546, 9.262], [1.854, 2.409, 10.584], [4.832, 7.063, 17.488], [3.715, 9.208, 7.515], [7.189, 2.456, 12.642], [9.652, 8.692, 10.179], [5.203, 6.975, 5.874], [6.348, 3.01, 13.832], [8.313, 3.641, 7.842], [1.562, 7.429, 18.905], [0.024, 5.849, 13.453], [0.012, 2.103, 7.868], [1.902, 4.795, 9.584], [4.516, 6.73, 7.314], [3.172, 1.799, 5.994], [5.078, 5.465, 5.248], [3.427, 1.845, 7.605], [10.532, 4.954, 12.063], [9.695, 3.561, 10.073], [3.462, 0.288, 5.438], [4.916, 3.97, 7.56], [5.783, 9.571, 17.676], [6.672, -0.013, 10.637], [9.313, 2.744, 8.736], [2.934, 5.137, 13.532], [0.502, 9.185, 8.176], [3.793, 2.685, 21.384], [5.187, 4.484, 23.285], [2.711, 2.728, 25.042], [5.52, 6.233, 25.096], [10.77, 2.726, 25.097], [2.711, 6.231, 25.043], [6.688, 7.587, 19.202], [10.438, 6.114, 19.787], [4.077, 9.73, 23.57], [7.96, 9.732, 25.041], [6.665, 7.979, 24.671], [1.413, 4.475, 24.672], [5.187, 0.981, 23.286], [2.659, 7.981, 23.084], [1.412, 7.977, 24.671], [3.17, 9.54, 18.108], [6.206, 1.064, 19.485], [1.416, 0.976, 24.672], [9.328, 9.729, 23.569], [2.486, 8.028, 16.083], [5.174, 3.165, 17.675], [10.44, 0.978, 23.284], [3.573, 3.991, 16.525], [7.91, 7.977, 23.084], [7.35, 6.13, 17.163], [2.711, 9.728, 25.042], [9.128, 6.149, 21.423], [7.961, 6.232, 25.044], [9.088, 2.763, 21.443], [3.774, 9.836, 21.365], [7.783, 4.478, 20.999], [9.412, 7.836, 19.562], [6.561, 2.843, 21.16], [2.442, 8.009, 20.979], [2.479, 4.466, 20.992], [4.076, 6.232, 23.57], [6.662, 0.979, 24.672], [5.519, 9.729, 25.096], [7.957, 2.728, 25.041], [5.085, 2.749, 19.762], [7.872, 7.99, 20.913], [10.77, 6.227, 25.094], [2.66, 4.48, 23.086], [1.173, 1.213, 19.202], [9.326, 2.726, 23.57], [9.327, 6.227, 23.569], [5.517, 2.733, 25.098], [9.025, 1.17, 19.428], [3.962, 4.578, 19.601], [8.981, 9.76, 21.366], [10.437, 4.475, 23.286], [1.138, 4.408, 19.445], [4.077, 2.732, 23.569], [7.909, 0.979, 23.085], [1.299, 6.28, 21.234], [6.662, 4.481, 24.673], [10.38, 2.753, 19.835], [7.907, 4.481, 23.086], [1.287, 9.637, 20.74], [2.66, 0.982, 23.085], [10.438, 7.978, 23.282], [5.18, 6.263, 19.913], [1.262, 2.678, 21.308], [1.589, 6.017, 13.819], [7.678, 0.924, 20.925], [6.524, 9.586, 20.888], [5.188, 7.981, 23.283], [10.77, 9.727, 25.096], [2.363, 0.94, 20.928], [3.817, 6.22, 21.486], [4.984, 9.914, 19.536], [4.001, 7.913, 19.664], [3.439, 10.409, 13.658], [9.785, 7.252, 12.955], [6.648, 4.457, 17.318], [9.626, 5.164, 14.559], [11.288, -0.048, 17.075], [7.771, 0.943, 12.824], [3.018, 7.417, 17.594], [6.477, 4.585, 19.254], [7.535, 4.685, 14.457], [6.576, 6.196, 21.302], [2.721, 5.612, 17.255], [1.911, 0.623, 12.532], [8.372, 8.869, 17.328], [2.054, 6.884, 11.104], [9.144, 4.461, 19.454], [3.143, 0.397, 15.796], [6.788, 8.15, 17.215], [10.206, 9.847, 19.061], [5.497, 7.702, 13.485], [3.56, 8.596, 12.421], [5.554, 4.758, 15.854], [5.545, 10.079, 13.104], [7.221, 6.394, 13.136], [2.381, 0.615, 17.397], [3.709, 1.128, 19.301], [7.88, 3.516, 16.565]]}, "notes_on_the_results": {"known_limit": "Where our DFT code holds a lanthanide's 4f shell in the core, it uses pslibrary's PAW files with an added f projector. That projector was set by agreement with VASP, so a repeat in VASP isn't wholly independent. "}, "run_times": ["melt and quench of 2 cells with the learned potential PET-MAD, 64 runs (170 atoms): 2,054 to 5,430 s each on 4 vCPUs (AMD EPYC, Intel Xeon).", "r²SCAN relaxation in our DFT code, 128 runs (170 atoms): 115 to 960 s each on 16 vCPUs (AMD EPYC, Intel Xeon).", "HSE06 single point in our DFT code, 4 runs (170 atoms): 704 to 1,156 s each on 16 vCPUs (AMD EPYC, Intel Xeon)."]}